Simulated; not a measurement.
{"formula": "TiNbZn", "space_group": "C2/m", "property": "Bader charges", "method": {"name": "r²SCAN, with Bader's analysis of the density", "program": "our DFT code", "known_error": "In our tests on over 100 crystals, our DFT code's and VASP's mean charges of an element differed by 0.01 e in the median, and by about 0.3 e at most, in perchlorates, where our DFT code's match a calculation with all the electrons."}, "notes": ["A Bader charge is not an oxidation state: in a salt it's usually smaller, and in an alloy it also counts how the atoms share the space.", "Our own script averages the atoms' charges, and gives any maximum of the density on a bond between two like atoms of a non-metal or metalloid to those atoms.", "Electrons between the atoms, as in an electride, count as an atom's unless the density has a maximum there.", "The remaining notes are on the crystal's structure and ground state.", "r²SCAN can give a metal moments that are too large, or that the real one lacks, and can choose the wrong order."], "structure": {"cell": {"a": 13.229, "b": 2.737, "c": 5.557, "beta": 102.02}, "sites": [["Ti", "4i", 0.1618, 0, 0.0784], ["Nb", "4i", 0.1613, 0, 0.5812], ["Zn", "4i", 0.5, 0, 0.2457]], "relaxed_in": "r²SCAN", "starting_structure": "a calculated one from the Alexandria database"}, "values": {"mean_charges_e": {"Ti": 0.83, "Nb": -0.11, "Zn": -0.72}, "mean_basin_volumes_Å3": {"Ti": 12.7, "Nb": 19.2, "Zn": 17.2}}, "ground_state": {"method": "r²SCAN", "program": "our DFT code", "energy_above_hull_meV_per_atom": 74, "magnetic_order": "antiferromagnetic"}, "notes_on_the_results": {"notes": ["The remaining notes are on the crystal's structure and ground state.", "The crystal's relaxation began in space group P-1 with 6 atoms in the primitive cell, and ended within 0.03 Å of the higher symmetry of space group C2/m."]}, "run_times": {"this_property": ["Our DFT code, r²SCAN single point with Bader charges (12 atoms, 504 k-points, spin-polarised): 81 s on 16 vCPUs (AMD EPYC)."]}}